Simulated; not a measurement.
{"formula": "GaAs", "space_group": "F-43m", "property": "the elastic constants, and the bulk, shear and Young's moduli, in a hybrid", "method": {"name": "small strains in a hybrid, starting from the crystal as relaxed in r²SCANh", "program": "dft", "run_in": "r²SCANh", "as_run": ["The DFT code strained the relaxed crystal in r²SCANh. Its stresses are corrected for a coarse k-mesh by runs of r²SCAN."], "in_general": "The crystal is strained slightly along each independent direction, in the hybrid that relaxed it and its own magnetic order. Each cell's atoms are relaxed on a coarse k-mesh, and r²SCAN's change of stress on a fine one corrects for that, except in a magnetic or correlated insulator, or where a strain nearly closes r²SCAN's gap. The moduli are Hill's means at 0 K. The DFT code relaxes the crystal and each strained cell's atoms, and gives the stresses. Our own scripts combine them and fit the constants."}, "notes": ["The DFT code strained the relaxed crystal in r²SCANh. Its stresses are corrected for a coarse k-mesh by runs of r²SCAN."], "structure": {"cell": {"a": 5.656}, "sites": [["Ga", "4a", 0, 0, 0], ["As", "4c", 0.25, 0.25, 0.25]], "relaxed_in": "r²SCANh", "starting_structure": "a measured one from the Crystallography Open Database"}, "values": {"bulk_modulus_in_GPa": 75, "shear_modulus_in_GPa": 50, "Young's_modulus_in_GPa": 122}, "notes_on_the_results": {"notes": ["Elastic constants in GPa (atoms relaxed under strains of about 1%): C₁₁ = 122, C₁₂ = 52.0, C₄₄ = 63.2.", "A polycrystal, by Hill's mean: bulk modulus 75.2 GPa, shear modulus 49.7 GPa, Young's modulus 122 GPa, Poisson's ratio 0.23.", "Held at the hybrid's lattice and not its own, and with its atoms relaxed, r²SCAN gives a bulk modulus of 74.4 GPa and a shear modulus of 48.1 GPa."]}, "run_times": {"this_calculation": ["r²SCAN relaxation in a fixed cell for the elastic constants, 3 runs (2 atoms, 432 k-points): from 3 s (1 step) to 14 s (3 steps) on 4 vCPUs (AMD EPYC), summing to 28 s.", "r²SCANh relaxation in a fixed cell for the elastic constants, 2 runs (2 atoms, 5×5×5 k-mesh, 2 steps): 11 to 26 s each on 16 vCPUs (AMD EPYC).", "r²SCAN single point for the elastic constants, 4 runs (2 atoms): from 3 s (5×5×5 k-mesh) to 5 s (432 k-points) on 4 vCPUs (AMD EPYC), summing to 14 s.", "Together these used 13 vCPU-minutes."]}}